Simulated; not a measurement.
{"material": "amorphous SiO₂/largely crystalline HfO₂ with an oxide layer of 75% Ho and 25% Nb", "family": "dipole layers between amorphous silica and largely crystalline hafnia", "design": {"dopant": "Nb", "codopant": "Ho", "share": 75}, "added_cations_1e14_per_cm2": {"Ho": 5.44, "Nb": 1.81}, "method": "Learned potentials made this structure. NEP89 quenched the two films, and PET-MAD relaxed them, and then, with every mass set to 25 u, melted the middle of the stack at 5000 K, held it at 3200 K for 4.5 ps, cooled it to 1400 K in 9 ps and then to 100 K, and relaxed it. r²SCAN in our DFT code at 500 eV (PAW, Γ point, dipole correction) then relaxed it for up to 12 steps, towards 0.12 eV/Å. Atoms tagged 0 stayed where the potentials put them, and those tagged 2 moved as one body. The undoped stacks' and crystalline oxides' values were calculated beforehand in our DFT code, with the same PAW files. A threshold shift is the vacuum step of a blank, which is the same stack with a layer of HfO₂, less this stack's. The learned potential is poor for open 4f shells, so it melted Y in place of Ho, and only the DFT relaxation tells the two apart. There Ho is trivalent, with its 4f electrons held in the core, so their levels are left out of the gap.", "check_against_measurements": {"summary": "This method missed its check against measured shifts twice. At first, against the stack with no layer, only three of La, Al, Y, Mg and Sc had the right sign, where four were asked. The blank was brought in after that, and Ti, Ta, Sr and three lanthanides were tried, the last with Y standing in for them in the melt. Differences between layers were then 0.32 V off (root mean square), where 0.25 was allowed and predicting no change gives 0.44. Against the blank, ten of the 11 shifts were too negative, and two of the three measured as positive weren't reproduced. The most negative shift was about twice the largest reported for it, and for the four new elements with negative measured shifts, differences were no better than predicting none. So the check supports a large change's direction, and not its size. Most measured doses are unknown, and two values are inferred from abstracts. The other elements, and the gap, thickness and energy, are unchecked.", "properties": {"threshold shift": {"bar": "missed, with differences between layers 0.32 V off, where 0.25 was allowed and predicting no change gives 0.44, and two of three measured positive shifts not reproduced", "least_change_taken_as_resolved": "0.75 V"}}}, "limits": "There is no silicon channel, gate metal or fixed charge, and the layer was put at the interface by hand. The potentials have no explicit long-range electrostatics. PET-MAD's energies favour large dipoles more than r²SCAN's do, so it probably exaggerates differences between layers. The slab's free faces can set its gap. The melt's height is fixed by an assumed volume for each oxide, which the added thickness mostly repeats.", "caution": "Some of these results are doubtful; see the notes after them.", "zero_of_the_shifts": "The blank only adds HfO₂ to HfO₂, which should shift nothing, yet its vacuum step lies 0.26 ± 0.05 V from that of the stack with no layer, for an unknown cause. So the zero of these shifts is unsure by about that much, and those from the blank were mostly more negative than the measured ones.", "cells": 127, "threshold_shift_V": {"mean": -0.393, "standard_error": 0.077}, "added_thickness_angstrom": {"mean": 2.717, "standard_error": 0.023}, "slab_gap_r2SCAN_plus_HSE06_opening_eV": {"mean": 4.532, "standard_error": 0.041}, "energy_per_cation_from_crystalline_oxide_eV": {"mean": -0.05, "standard_error": 0.03}, "single_cells_shifts_V": [-0.56, -0.46, -0.9, -2.2, -0.3, 1.45, -0.32, -1.04, -0.74, -0.11, 0.13, 0.15, -0.76, -2.51, 0.12, -1.05, -0.47, -1.5, -0.01, -0.6, 0.61, 1.14, 0.14, -0.31, -0.96, -1.03, -1.18, 0.79, 0.96, 1.29, -1.45, -0.44, -1.74, -0.4, -0.3, -0.26, 0.18, -1.11, -0.61, -1.65, 0.93, -1.09, -0.9, -1.5, 1.47, 0.16, 1.0, -0.76, -0.43, -0.26, -0.04, 0.53, 0.16, -0.91, -0.75, -0.1, -0.02, -1.21, -0.68, -1.36, -0.91, -0.28, 0.67, -0.15, -0.75, 0.0, 0.72, -2.5, 0.31, -0.07, 0.74, -0.34, 0.6, 0.02, -1.52, 0.69, -0.66, -1.02, -0.37, -0.74, -2.23, 0.69, -2.24, -0.83, -0.02, 0.15, 0.11, -1.25, -0.63, -1.22, -0.75, -0.11, -0.1, -0.26, 0.74, -2.09, -0.15, -0.21, -1.37, -0.37, -0.65, 1.28, -1.67, 0.32, -0.05, -1.48, 0.08, 0.09, -2.03, 0.46, 0.11, -0.29, -0.28, 0.87, -0.58, 0.49, -1.05, 0.22, -1.67, -0.04, -0.02, 0.87, -0.05, -2.02, -0.59, -0.8, 0.03], "report": "Means over 127 cells, each ± its standard error. Learned potentials melted, quenched and relaxed them, and r²SCAN relaxed their middles further.\nLeft out: 1 because the gap was under 0.2 eV.\nThreshold shift from the blank: −0.39 ± 0.08 V. Single cells scatter by 0.86 V, with quartiles of −0.91, −0.30 and +0.12 V.\nThat is a dipole of −0.14 ± 0.03 D for each added cation, counted positive where the hafnia's side is positive.\nFrom the stack with no layer, the shift would be −0.14 ± 0.07 V. The check against measurements didn't settle which zero is better.\nFormal ionic charges on the same atoms, with no electronic screening, would give −0.41 ± 0.31 V from the blank.\nIn 4 of the cells, HSE06 at fixed atoms moves the shift by −0.04 ± 0.02 V. That isn't included.\nNo measured shift was compared for Ho.\nNo measured shift was compared for Nb.\nHo: effective coordination number 5.2, with Ho–O bonds of 2.24 Å. Of its oxygens, 42% also bind Si and 54% Hf. Its depths have a standard deviation of 1.9 Å.\nNb: effective coordination number 4.6, with Nb–O bonds of 1.92 Å. Of its oxygens, 20% also bind Si and 56% Hf. Its depths have a standard deviation of 1.6 Å.\nAgainst the stack with no layer, Si–O–Si bridges change by −2.0 ± 0.2 a cell, and oxygens on just one Si by +4.0 ± 0.4. Against the blank, whose HfO₂ itself opens about two bridges, they change by +0.1 ± 0.2 and −0.1 ± 0.4.\nThickness added to the stack with no layer: +2.72 ± 0.02 Å. The melt was held 2.81 Å taller, by an assumed 38.7 Å³ for each added cation with its oxygen, so this thickness mostly repeats an input.\nGap of the whole slab: 4.53 ± 0.04 eV, against 5.09 in the blank. It is r²SCAN's mean of 3.42 eV, plus the 1.11 eV that HSE06 adds in 4 of the cells.\nIn r²SCAN the highest filled state lies 95% on O, with 31% in the two unmelted outer layers. In r²SCAN the lowest empty state lies 53% on Nb, 36% on O, 6% on Hf, with 7% in the two unmelted outer layers. A state's shares are as our DFT code divides it among the atoms, and another division would give other shares.\nEnergy to take in a cation from Ho₂O₃ (space group 206, relaxed in r²SCAN in VASP) and Nb₂O₅ (space group 15, relaxed in r²SCAN in VASP): −0.05 ± 0.03 eV. It includes what the fast quench leaves in the glass.\nThe learned potential is poor for open 4f shells, so it melted Y in place of Ho, and only the DFT relaxation tells the two apart. There Ho is trivalent, with its 4f electrons held in the core, so their levels are left out of the gap.\nr²SCAN's root mean square force on the melted atoms was 0.21 eV/Å before it relaxed them. The largest force left in a cell has a median of 0.11 eV/Å, and is at most 1.65.", "notes_on_the_results": {"known_limit": "Where our DFT code holds a lanthanide's 4f shell in the core, it uses pslibrary's PAW files with an added f projector. That projector was set by agreement with VASP, so a repeat in VASP isn't wholly independent. "}, "run_times": ["melt and quench of 2 cells with the learned potential PET-MAD, 64 runs (166 atoms): 2,017 to 4,886 s each on 4 vCPUs (AMD EPYC, Intel Xeon).", "r²SCAN relaxation in our DFT code, 128 runs (166 atoms): 128 to 1,450 s each on 16 vCPUs (AMD EPYC, Intel Xeon).", "HSE06 single point in our DFT code, 4 runs (166 atoms): 413 to 630 s each on 16 vCPUs (AMD EPYC)."]}